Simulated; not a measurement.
{"formula": "Rb3TiSe3", "space_group": "C2/m", "property": "orbital make-up of the electronic states", "method": {"name": "r²SCAN+rVV10, with Löwdin's projections of the states", "program": "our DFT code", "known_error": "In our tests on 61 crystals, our DFT code and VASP agreed within 0.05 eV on a centre and 1 point on a share nine times in ten, but another choice of orbitals often changes a share by 10 to 60% of itself, and typically moves a centre by 0.1 eV, or by 0.3 for an early metal's d and 0.7 for a metal's p."}, "notes": ["Our DFT code projects the states on free atoms' orbitals, made orthogonal by Löwdin's method, and our own script averages over energy, so counts and shares are approximate.", "A shell's centre is the mean energy of the middle 80% of its filled states, over all its element's atoms, and its marks are the means around their 10% and 90% points. Its count includes its share of the bonds, so a formally empty shell has one too.", "Energies are from the valence-band top, and states are counted down to −17 eV. A shell may have gaps between its marks, so its centre is a mean and needn't be a level. Weight in a distant band can pull a mark far out, and the centre too.", "The shares of the highest filled and the lowest empty state are means over any states that are degenerate with them. Those within 0.3 eV can differ, since a flatter band nearby can outweigh that state.", "The rest of the states lies in shells that aren't named, such as most elements' outer s, or in no orbital, as between the atoms. Most metals' empty p shells aren't projected on, so their neighbours' counts and shares take in part of that weight.", "These states are calculated without spin–orbit coupling, which would split Rb 4p and Se 4p.", "The remaining notes are on the crystal's structure and ground state.", "r²SCAN+rVV10 can choose the wrong magnetic order, or give one to a crystal that really has none."], "caution": "The crystal's structure or ground state is in some doubt; see the notes after the results.", "structure": {"cell": {"a": 8.865, "b": 13.294, "c": 8.458, "beta": 106.01}, "sites": [["Rb", "4g", 0, 0.169, 0], ["Rb", "4h", 0, 0.2854, 0.5], ["Rb", "4i", 0.3894, 0, 0.1323], ["Ti", "4i", 0.1437, 0, 0.6387], ["Se", "4i", 0.1305, 0, 0.3423], ["Se", "8j", 0.221, 0.3518, 0.2244]], "relaxed_in": "r²SCAN+rVV10", "starting_structure": "a calculated one from the Alexandria database"}, "values": {"filled_shells": {"Rb 4p": {"electrons_per_atom": 6.0, "centre_eV": -12.42, "lower_mark_eV": -13.0, "upper_mark_eV": -12.1}, "Ti 3d": {"electrons_per_atom": 2.8, "centre_eV": -2.33, "lower_mark_eV": null, "upper_mark_eV": 0.0}, "Se 4p": {"electrons_per_atom": 5.0, "centre_eV": -3.03, "lower_mark_eV": -4.0, "upper_mark_eV": -2.2}}, "shares_within_0.3_eV_of_the_valence_band_top_percent": {"Ti 3d": 86, "Se 4p": 6, "the rest": 8}, "shares_within_0.3_eV_of_the_conduction_band_bottom_percent": {"Ti 3d": 73, "Se 4p": 12, "the rest": 15}, "shares_of_the_highest_filled_state_percent": {"Ti 3d": 86, "Se 4p": 7, "the rest": 7}, "shares_of_the_lowest_empty_state_percent": {"Ti 3d": 57, "Se 4p": 14, "the rest": 30}}, "ground_state": {"method": "r²SCAN+rVV10", "program": "our DFT code", "energy_above_hull_meV_per_atom": 9, "magnetic_order": "antiferromagnetic", "kind_of_order_is_decided_in_this_method": false}, "notes_on_the_results": {"notes": ["Part of Ti 3d lies far down, among the s bands, which pull its lower mark down to −5.5 eV, so that isn't given as a value.", "The highest energy at which Rb 4p holds most of the states is −12.00 eV, and the next band begins 7.45 eV above that.", "The remaining notes are on the crystal's structure and ground state.", "The magnetic order is undecided, since the lowest states are too close to rank with confidence.", "Where a spin is spread over several atoms, as here, the gap in r²SCAN+rVV10 was typically about half of HSE06's in our tests."]}, "run_times": {"this_property": ["Our DFT code, r²SCAN+rVV10 single point with density of states (14 atoms, 4×4×4 k-mesh, 448-point k-mesh for the density of states, spin-polarised): 8.8 min on 16 vCPUs (Intel Xeon)."]}}